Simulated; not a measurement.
{"formula": "BaO", "space_group": "Fm-3m", "property": "relaxed structure and ground state", "method": {"name": "BLYP", "program": "dft", "in_general": "The crystal is relaxed with density functional theory in a plane-wave PAW code, using BLYP, a GGA functional, with spin. DFT starts from a learned potential's guess (PET-MAD or PET-OMat) where that lies near the starting structure, and from the starting structure too where the guess goes far. A few collinear magnetic orders are tried wherever a moment survives, and the relaxation keeps the starting symmetry unless such an order lowers it. All this is at 0 K, for perfectly ordered crystals, without zero-point energy, spin–orbit coupling, a Hubbard U or long-range dispersion forces."}, "structure": {"cell": {"a": 5.65}, "sites": [["Ba", "4a", 0, 0, 0], ["O", "4b", 0.5, 0.5, 0.5]], "relaxed_in": "BLYP", "starting_structure": "a measured one from the Crystallography Open Database", "before_relaxation": {"space_group": "Fm-3m", "cell": {"a": 5.523}, "sites": [["Ba", "4a", 0, 0, 0], ["O", "4b", 0.5, 0.5, 0.5]]}}, "values": {"volume_Å3_per_atom": 22.54, "density_g_per_cm3": 5.65, "formation_energy_eV_per_atom": -2.659, "band_gap_eV": 2.34, "least_direct_gap_eV": 2.34, "magnetic_order": "none"}, "measured": ["Measured at an unlisted temperature: a = 5.523 Å (Wyckoff, Crystal Structures, volume 1, 1963; COD 9008599). That cell is probably in the old kX units, and so may be 0.2% too short. The relaxed volume is 7.1% larger."], "notes_on_the_results": {"notes": ["Relaxed BaO: space group Fm-3m, 2 atoms in the primitive cell, 22.54 Å³ per atom, 5.65 g/cm³", "Neighbours: Ba has 6 O at 2.82 Å [BaO₆ octahedron]. O has 6 Ba at 2.82 Å. The shortest Ba–Ba distance is 4.00 Å.", "Formation energy: −2.659 eV per atom, from bcc Ba (space group Im-3m) and O₂ molecules.", "Magnetism: no moments survive from a start with parallel spins.", "Band gap (BLYP): 2.34 eV, direct, at X."]}, "run_times": {"this_calculation": ["The learned potential PET-MAD, first guess at the structure, which DFT may not use (2 atoms): 9 s on 4 vCPUs (AMD EPYC).", "BLYP single point, 2 runs (2 atoms): 1 s (1,024 k-points) and 8 s (6×6×6 k-mesh, spin-polarised) on 4 vCPUs (Intel Xeon).", "BLYP relaxation (2 atoms, 6×6×6 k-mesh, 6 steps): 2 s on 4 vCPUs (Intel Xeon).", "BLYP single point with band energies, 3 runs (2 atoms, 6×6×6 k-mesh): from 1 s (bands at 68 k-points) to 1 s (bands at 6 k-points) on 4 vCPUs (Intel Xeon), summing to 3 s.", "Together these used 92 vCPU-seconds."]}}